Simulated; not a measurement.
{"formula": "CuAl2", "space_group": "I4/mcm", "property": "the elastic constants, and the bulk, shear and Young's moduli", "method": {"name": "small strains, starting from the crystal as relaxed in PBE", "program": "our DFT code", "run_in": "PBE", "as_run": ["Our DFT code strained the relaxed crystal, in PBE."], "in_general": "The cell is strained slightly along each independent direction, its atoms are relaxed, and the elastic constants are read from the stresses, in the ground state's own method and magnetic order. The moduli are Hill's means for a dense polycrystal at 0 K. They say how a perfect crystal gives at first, and nothing of when it yields or breaks. Our DFT code, VASP or ABINIT gives the forces and stresses, and our own scripts fit the constants to them. Outside our DFT code they also relax the atoms, and they correct VASP's stress for its cutoff."}, "notes": ["Our DFT code strained the relaxed crystal, in PBE."], "structure": {"cell": {"a": 6.052, "c": 4.884}, "sites": [["Cu", "4a", 0, 0, 0.25], ["Al", "8h", 0.1587, 0.6587, 0]], "relaxed_in": "PBE", "starting_structure": "a measured one from the Crystallography Open Database"}, "values": {"bulk_modulus_in_GPa": 100, "shear_modulus_in_GPa": 39, "Young's_modulus_in_GPa": 103}, "notes_on_the_results": {"notes": ["Elastic constants in GPa (atoms relaxed under strains of about 2%, x along a and y in the plane of a and b): C₁₁ = 171, C₁₂ = 72.9, C₁₃ = 59.9, C₃₃ = 175, C₄₄ = 26.5, C₆₆ = 41.9.", "A polycrystal, by Hill's mean: bulk modulus 100 GPa, shear modulus 38.6 GPa, Young's modulus 103 GPa, Poisson's ratio 0.33."]}, "run_times": {"this_calculation": ["Our DFT code, PBE relaxation in a fixed cell for the elastic constants, 4 runs (6 atoms, 14×14×14 k-mesh): from 8 s (3 steps) to 48 s (4 steps) on 16 vCPUs, summing to 85 s."]}}